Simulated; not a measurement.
{"formula": "KCuHfS3", "space_group": "Cmcm", "property": "Bader charges", "method": {"name": "r²SCAN, with Bader's analysis of the density", "program": "our DFT code", "known_error": "In our tests on over 100 crystals, our DFT code's and VASP's mean charges of an element differed by 0.01 e in the median, and by about 0.3 e at most, in perchlorates, where our DFT code's match a calculation with all the electrons."}, "notes": ["A Bader charge is not an oxidation state: in a salt it's usually smaller, and in an alloy it also counts how the atoms share the space.", "Our own script averages the atoms' charges, and gives any maximum of the density on a bond between two like atoms of a non-metal or metalloid to those atoms.", "The values leave out spin–orbit coupling.", "The remaining notes are on the crystal's structure and ground state.", "r²SCAN puts Cu's and Ag's filled d levels too high, so such a compound's gap is typically 0.6 to 1.1 eV too narrow, and can close."], "values": {"mean_charges_e": {"K": 0.84, "Cu": 0.44, "Hf": 2.23, "S": -1.17}, "mean_basin_volumes_Å3": {"K": 20.3, "Cu": 12.5, "Hf": 12.2, "S": 27.7}}, "structure": {"cell": {"a": 3.724, "b": 14.103, "c": 9.748}, "sites": [["K", "4c", 0, 0.2556, 0.25], ["Cu", "4c", 0, 0.5358, 0.25], ["Hf", "4a", 0, 0, 0], ["S", "4c", 0, 0.9378, 0.25], ["S", "8f", 0, 0.3794, 0.5517]], "relaxed_in": "r²SCAN", "starting_structure": "a calculated one from the Materials Project"}, "ground_state": {"method": "r²SCAN", "program": "our DFT code", "energy_above_hull_meV_per_atom": 0, "magnetic_order": "none"}, "run_times": {"this_property": ["Our DFT code, r²SCAN single point with Bader charges (12 atoms, 160 k-points): 24 s on 4 vCPUs (AMD EPYC)."]}}